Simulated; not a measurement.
{"formula": "Sr2ZnPdO5", "space_group": "Cmc2_1", "property": "point defect", "of": {"defect": "Zn on Sr's site", "site": ["Sr", "4a", 0, 0.0998, 0]}, "method": {"name": "r²SCAN supercell at one k-point, searched from several starting structures in PBEsol, relaxed in VASP, given its energies by single points in our DFT code, corrected for its size, and set against HSE06's band edges", "program": "VASP 6.6.1 for the supercells' structures, with our DFT code for their energies, our DFT code for the band edges and the permittivity, and pydefect 0.10.1 for the correction", "known_error": "This sort of defect wasn't checked systematically, but donors' levels deeper than 0.1 eV were 0.4 eV from measured ones on average, and anion vacancies' 0.6 eV; formation energies were 0.5 eV off for Schottky and Frenkel pairs, nearly all in halides, and a like calculation of neutral oxygen vacancies was 0.8 eV off. All those tests but the oxygen vacancies' had VASP's energies for the supercells, and not our DFT code's. The cells weren't relaxed again in our DFT code, which would usually change the energies only slightly."}, "notes": ["The remaining notes are on the crystal's structure and ground state.", "The gap of an oxide of Zn, Cd, In or tetravalent Sn in r²SCAN is often half the real one."], "caution": "Some of these results are doubtful; see the notes after them.", "structure": {"cell": {"a": 3.28, "b": 14.184, "c": 10.296}, "sites": [["Sr", "4a", 0, 0.0998, 0], ["Sr", "4a", 0, 0.1297, 0.3717], ["Zn", "4a", 0, 0.4496, 0.2193], ["Pd", "4a", 0, 0.2174, 0.6521], ["O", "4a", 0, 0.0723, 0.6232], ["O", "4a", 0, 0.2745, 0.0289], ["O", "4a", 0, 0.2989, 0.2735], ["O", "4a", 0, 0.358, 0.678], ["O", "4a", 0, 0.4989, 0.3881]], "relaxed_in": "r²SCAN", "starting_structure": "a calculated one from the Alexandria database"}, "values": {"host_band_gap_eV": 1.92, "stable_charges": [2, 0], "transition_levels": [{"charges": "+2/0", "above_valence_band_eV": null, "below_conduction_band_eV": null}], "formation_energy_with_fermi_level_at_valence_band_top_eV": {"+2": null, "0": 0.62}, "formation_energy_with_fermi_level_in_mid_gap_eV": 0.62, "growth_for_these_energies": {"chemical_potentials_from_elements_at_0_K_eV": {"Zn": -2.88, "Sr": -6.02}, "in_equilibrium_with": ["the phases into which the crystal would decompose, in its place", "solid ZnO from the Materials Project", "solid Sr₂Pd₃O₈ from Alexandria", "solid Sr₃ZnPdO₆ (structure by analogy)", "solid SrPd₃O₄ from the Materials Project"]}}, "ground_state": {"method": "r²SCAN", "program": "our DFT code", "energy_above_hull_meV_per_atom": 63, "magnetic_order": "none"}, "notes_on_the_results": {"notes": ["Charges from +2 to −2 were calculated, in a supercell of 90 atoms whose images lie 10.3 Å apart. There, at one mean-value k-point, away from Γ, VASP relaxed 18 defect structures with PBEsol, and then, with r²SCAN, the best at each charge that the defect held. A relaxation stops, often at its first step in the second functional, once it is predicted to gain under 4 meV more in the first or 8 meV in the second, and that gain is counted. One that runs out of steps may have up to 50 meV left. The size correction (after Kumagai and Oba) uses a static permittivity of 12.5 to 17.6 by axis. Of two sites it is on the one that is lowest at a charge of 0, by 0.43 eV in PBEsol. Its other charges were started only there, and on another site its levels may differ.", "Aligned by the mean electrostatic potential, HSE06's valence-band top lies 0.91 eV below r²SCAN's, and its conduction-band bottom 0.35 eV above r²SCAN's, whose gap is 0.65 eV with the supercell's settings. Unless it is said below, a deep level stays put while those edges move, so its depth changes by that edge's shift.", "The formation energies and levels are from single points in our DFT code with r²SCAN, at the same k-point, on the structures that VASP relaxed: the perfect cell's and the defect's at charges of +2 and 0, and also as the trapped hole distorts it. The elements' energies are our DFT code's too, as the chemical potentials are. The structures, the spins, the orbitals that decide which states count and the relaxation that follows a capture are VASP's. So are r²SCAN's own gap and band edges above.", "At a charge of 0, it has 5 O at 2.11 to 2.27 Å, where Sr had 6 O at 2.44 to 2.75 Å (of which 1 O is now 2.76 Å away), and lies 0.5 Å off the site. At a charge of +2, it has 5 O at 1.99 to 2.21 Å, where Sr had 6 O at 2.44 to 2.75 Å (of which 1 O is now 2.96 Å away), and lies 0.7 Å off the site, and 2 O atoms have moved 1.0 Å towards the defect's site, and two O have formed a bond of 1.55 Å.", "By these energies the crystal can't form from O₂ at 1000 K and 1 bar (−1.10 eV for O), so, of the growths that its competing phases allow, the one that needs the least of that gas is taken, whether or not it is the best. These energies put the crystal 63 meV per atom above its competing phases of other formulas, so it is taken as level with them, which narrows the chemical potentials' range or fixes them.", "The following capture's numbers are only for information, and aren't settled, since one of its two states is never stable. At a charge of +1 the defect can capture an electron from the conduction-band bottom, which frees 1.74 eV. The atoms then move, by 2.1 amu^½ Å in mass-weighted distance, and give 0.48 eV to phonons, so the emission peaks at 1.26 eV. Of that relaxation, 0.19 eV is the correction for the cell's size, mostly for the ions' polarisation beyond it. The motion and its forces are only those within the cell. By the forces that set off that motion, the phonons' mean energy is 46 meV, and so the Huang–Rhys factor is 11. That makes the band 0.35 eV wide at half its height in the cold, and 0.42 eV at 300 K. The two states' parabolas cross 0.82 eV up, which is the classical barrier to capture without light. Any error in HSE06's gap passes into these energies. This capture is at the level (+1/0), 0.17 eV above the valence-band top and 1.74 eV below the conduction-band bottom. That isn't among the levels above, since the state at a charge of +1 didn't come out stable. In that state the hole traps itself. It is shared by two O, which close from 3.02 to 2.79 Å and hold 33% and 24% of its orbital.", "Not every starting structure settled in the search for a distortion that traps a hole at a charge of 0, so a lower state at a charge of +1 may have been missed.", "These further numbers aren't settled. At a charge of +1 the search for a trapped hole found one that is bound by 0.34 eV, but its level reached the gap's other edge, where this method can't follow it. The distortion that traps the hole costs 0.60 eV, so that its light would peak at 0.98 eV.", "With the Fermi level at the valence-band top, the formation energy is 0.45 eV at a charge of +1. By these runs that charge is never stable.", "With the Fermi level near enough to the valence-band top its energy is below zero, so it would form until it had pushed the Fermi level back. No growth is in equilibrium with so unstable a crystal. Its own atoms' chemical potentials are on average 0.06 eV higher than those that are used, and one element's may be many times that, which would shift the formation energies, but not the levels.", "The level (+2/0) lies inside r²SCAN's own valence band, and would leave the gap if it moved with that edge to HSE06's. An electron that might trap itself beside it wasn't sought. This Zn has no valence electron left to give once the defect's charge is 0, so at +2 the further holes are on the host's atoms. Only the nearest neighbours are listed, so longer bonds may be left out.", "With two or more holes, this defect may have a lower structure than the search found, since the atoms around it can then bond or move in more ways than were tried. So the values that this is likeliest to change aren't given, and the others are for the structures that were found."]}, "run_times": {"this_property": ["Our DFT code, r²SCAN single point (18 atoms, 81 k-points): 49 s on 4 vCPUs (Intel Xeon).", "Our DFT code, HSE06 single point with band energies (18 atoms, 80 k-points, bands at 4 k-points): 2.2 min on 16 vCPUs (AMD EPYC).", "Our DFT code, r²SCAN single point with band energies (18 atoms, 80 k-points, bands at 4 k-points): 23 s on 4 vCPUs (Intel Xeon).", "Our DFT code, r²SCAN DFPT Γ-point phonons, permittivity and Born charges with their ground state (18 atoms, 120 k-points, further k-points of its own for the field's response): 76 s on 16 vCPUs (AMD EPYC).", "pydefect, finite-size charge corrections, 23 runs: 2 to 5 s each on 4 vCPUs (AMD EPYC), summing to 58 s.", "Our DFT code, r²SCAN single point, 4 runs (90 atoms, 1 k-point): from 59 s (charged cell) to 93 s on 4 vCPUs (Intel Xeon), summing to 4.8 min.", "Our DFT code, r²SCAN single point with band energies (18 atoms, 80 k-points, bands at 15 k-points): 35 s on 4 vCPUs (Intel Xeon).", "Its runs, timed or not, include those on the perfect crystal, and any on an element, but not those behind its hull of competing phases."]}}